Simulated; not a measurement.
{"formula": "Ag4TiS4", "space_group": "I-42m", "property": "electric field gradients and quadrupole couplings", "method": {"name": "r²SCAN", "program": "dft", "known_error": "In our tests on 74 crystals, 83 quadrupole couplings of various elements lay typically 10% from the measured ones, and within 25% four times in five, though small ones can be far off."}, "notes": ["The gradients are for atoms at rest. Vzz is the tensor's principal value of largest size. A coupling is the size of eQVzz/h, for the isotope's tabulated quadrupole moment Q (Stone, IAEA, INDC(NDS)-0833, 2021). A site's number counts its element's sites in the structure's order.", "The remaining notes are on the crystal's structure and ground state.", "r²SCAN puts Cu's and Ag's filled d levels too high, so such a compound's gap is typically 0.6 to 1.1 eV too narrow, and can close."], "structure": {"cell": {"a": 6.045, "c": 10.713}, "sites": [["Ag", "4c", 0, 0.5, 0], ["Ag", "4e", 0, 0, 0.2984], ["Ti", "2a", 0, 0, 0], ["S", "8i", 0.2179, 0.2179, 0.1268]], "relaxed_in": "r²SCAN", "starting_structure": "a calculated one, made by putting other elements into a structure from the Materials Project or the Crystallography Open Database and relaxing it with the learned potential PET-OMat"}, "values": {"sites": {"Ag1": {"Vzz_1e21_V_per_m2": -4.77, "asymmetry": 0.19}, "Ag2": {"Vzz_1e21_V_per_m2": -3.76, "asymmetry": 0.44}, "Ti": {"Vzz_1e21_V_per_m2": 0.86, "asymmetry": 0.0, "Vzz_axis": "along c", "isotope": "49Ti", "quadrupole_coupling_size_MHz": 5.12, "highest_NQR_line_MHz": 1.1}, "S": {"Vzz_1e21_V_per_m2": -1.47, "asymmetry": 0.22, "isotope": "33S", "quadrupole_coupling_size_MHz": 2.46, "highest_NQR_line_MHz": 1.24}}}, "ground_state": {"method": "r²SCAN", "program": "dft", "energy_above_hull_meV_per_atom": 7, "magnetic_order": "none"}, "run_times": {"this_property": ["r²SCAN single point with electric field gradients (9 atoms, 200 k-points): 12 s on 4 vCPUs (AMD EPYC)."]}}